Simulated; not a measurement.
{"formula": "Mg2Sb", "space_group": "I4/mmm", "property": "optical response and colour of a metal", "method": {"name": "r²SCAN", "program": "dft", "known_error": "In our tests on 21 metals, its reflectance near 633 nm missed the measured one by 4 percentage points in the median, but by 19 to 28 in copper, TiN and AuAl₂, and in an earlier test by 38 in VN."}, "notes": ["The spectrum is that of independent particles, without local fields or spin–orbit coupling. The free electrons' damping isn't calculated, but taken as 0.1 eV. The transitions between bands are smeared by 0.1 eV, and their lifetimes, which would smooth peaks and dips, are left out.", "A reflectance is a flat surface's at normal incidence, and the colour is that of its mirror reflection in daylight. They and ε are means over polarisations. The film is free-standing and has that mean ε, and the sunlight is AM1.5G. The sphere is far smaller than the wavelength, and a value for a range is a mean over photon energy. The dip is the lowest clear local minimum from 390 to 750 nm, and its place is only rough.", "The lowest plasmon is taken as the first energy at which ε₁ rises through zero with an ε₂ under 2, or under 5 if that zero is sharp. The strongest peak of energy loss can lie far higher."], "structure": {"cell": {"a": 4.356, "c": 14.787}, "sites": [["Mg", "4c", 0, 0.5, 0], ["Mg", "4e", 0, 0, 0.163], ["Sb", "4e", 0, 0, 0.3591]], "relaxed_in": "r²SCAN", "starting_structure": "a guess, made by putting other elements into another crystal's structure, and relaxing or resizing it with learned potentials"}, "values": {"unscreened_plasma_energy_of_free_electrons_eV": 3.14, "least_unscreened_plasma_energy_over_polarisations_eV": 2.53, "polarisation_of_plasmon_and_onset": "across c", "lowest_plasmon_eV": 0.71, "interband_onset_eV": 1.0, "width_of_clear_window_above_plasmon_eV": 0.29, "reflectance_percent": {"450 nm": 51, "550 nm": 46, "633 nm": 54, "650 nm": 55}, "permittivity_at_633_nm": {"ε1": 4.4, "ε2": 23}, "dip_in_reflectance": {"wavelength_nm": 500, "reflectance_percent": 46}, "interband_ε2": {"0.5 eV": 0.52, "0.75 eV": 1.0, "1 eV": 2.3, "1.25 eV": 12, "1.5 eV": 17, "2 eV": 21, "3 eV": 22, "5 eV": 7.7}, "colour_CIELAB": {"L*": 75, "a*": 6, "b*": -2, "C*": 6}, "sunlight_absorbed_by_an_opaque_piece_percent": 52, "daylight_through_a_10_nm_film_percent": 25, "width_of_hyperbolic_range_eV": 0.06, "absorption_of_a_small_sphere_in_water_um2_per_um3": {"400 to 700 nm": 9.7, "700 to 1350 nm": 2.1}, "mean_interband_ε2_from_800_to_2500_nm": 6.4}, "ground_state": {"method": "r²SCAN", "program": "dft", "energy_above_hull_meV_per_atom": 75, "magnetic_order": "none"}, "notes_on_the_results": {"notes": ["The free electrons' plasma energy is 3.14 eV (3.4 across c and 2.5 along c). The plasmon is given for light polarised across c, where the crystal conducts best. With the transitions between bands, the lowest plasmon lies at 0.71 eV, where that polarisation's ε₁ rises through zero and ε₂, with the free electrons' part, is 3.6. With such a loss a zero counts only if its width is under a fifth of its energy, and this one's width is 0.10 eV, which depends on the assumed damping. By axis, the lowest plasmons are: 0.71 eV across c and none under 8 eV (a zero at 0.52 eV is too damped) along c.", "Up to 8 eV, the mean ε₂ of the transitions between bands has local peaks of 31 at 1.8 eV and 25 at 3.2 eV. For light polarised across c, the ε₂ of the transitions between bands first reaches 1 at 1.00 eV. It stays under 1 from the plasmon up to 1.00 eV, which is a clear window of 0.29 eV.", "At 633 nm, depending on the polarisation, it reflects 55% across c and 50% along c, a contrast of 6 points by the unrounded values.", "Between 0.5 and 5 eV, a small sphere of it in water absorbs with its most prominent peak at 0.67 eV, where its cross-section for each volume is 12 μm² per μm³ and ε is −2.9 + 4.1i for the polarisation that absorbs most. By 5 eV that cross-section has risen further, to 54. The sphere's plasmon needs ε₁ near −3.5 and a small ε₂.", "From 0.59 eV to 0.65 eV the crystal is hyperbolic: ε₁ is negative for one polarisation and positive for another, and in both larger in size than ε₂. The loss matters least at 0.61 eV, where ε is −8.5 + 5.3i across c and 6.4 + 4.2i along c. Its lower end is set by the positive ε₁, and just beyond it ε is 4.4 + 4.5i along c. Its upper end is set by the negative ε₁, and just beyond it ε is −3.7 + 4.3i across c."]}, "run_times": {"this_property": ["r²SCAN single point with independent-particle optics (6 atoms, 400 k-points, 200-point k-mesh for the optics, 77 bands, k·p interpolation between the k-points): 32 s on 4 vCPUs (AMD EPYC)."]}}